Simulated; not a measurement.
{"formula": "Fe4Al13", "space_group": "C2/m", "property": "sound speeds, the Debye temperature, and rough estimates of the thermal conductivity", "method": {"name": "Christoffel's equation for sound, starting from the crystal as relaxed in revTPSS", "program": "VASP 6.6.1", "in_general": "The elastic constants, from strained cells in the ground state's own method, give the speeds and the Debye temperature. Cahill's model gives the conductivity of a glass, and Slack's formula a rough one for the crystal, with no scattering calculated and the anharmonicity guessed from Poisson's ratio. In our test on 51 measured crystals, with r²SCAN's elastic constants, Slack's was typically off by a factor of 2.6, either way. The ground state's own program gives the stresses. Our own scripts fit the elastic constants to them, and apply the published formulas."}, "structure": {"cell": {"a": 15.317, "b": 7.953, "c": 12.32, "beta": 107.67}, "sites": [["Fe", "4i", 0.0976, 0, 0.5151], ["Fe", "4i", 0.0985, 0, 0.8762], ["Fe", "4i", 0.4098, 0, 0.5126], ["Fe", "4i", 0.4151, 0, 0.117], ["Fe", "8j", 0.1806, 0.2956, 0.2224], ["Al", "2a", 0, 0, 0], ["Al", "4h", 0, 0.2498, 0.5], ["Al", "4i", 0.0209, 0, 0.67], ["Al", "4i", 0.177, 0, 0.2192], ["Al", "4i", 0.1944, 0, 0.7274], ["Al", "4i", 0.2596, 0, 0.5412], ["Al", "4i", 0.2632, 0, 0.9632], ["Al", "4i", 0.4132, 0, 0.7121], ["Al", "4i", 0.4264, 0, 0.9198], ["Al", "4i", 0.4351, 0, 0.327], ["Al", "8j", 0.0079, 0.2334, 0.1698], ["Al", "8j", 0.1322, 0.2115, 0.3905], ["Al", "8j", 0.137, 0.2183, 0.0221], ["Al", "8j", 0.178, 0.2809, 0.8344], ["Al", "8j", 0.1854, 0.2833, 0.6107]], "relaxed_in": "revTPSS", "starting_structure": "a calculated one from the Materials Project"}, "values": {"longitudinal_sound_speed_of_a_polycrystal_in_km/s": null, "shear_sound_speed_of_a_polycrystal_in_km/s": null, "Debye_mean_of_the_sound_speeds_in_km/s": null, "highest_sound_speed_in_any_direction_in_km/s": null, "lowest_sound_speed_in_any_direction_in_km/s": null, "acoustic_impedance_of_a_polycrystal_in_MRayl": null, "Debye_temperature_from_the_elastic_constants_in_K": null, "least_lattice_thermal_conductivity_at_300_K_by_Cahill's_model_in_W/(m_K)": null, "lattice_thermal_conductivity_at_300_K_by_Slack's_formula_in_W/(m_K)": null}, "notes_on_the_results": {"notes": ["Sound, from the elastic constants by VASP's revTPSS: not settled, since a strained cell's calculation failed."]}, "run_times": {"this_calculation": ["The learned potential PET-OMat, finite-difference Hessian to precondition DFT's relaxation, 6 runs (51 atoms): 21 to 29 s each on 4 vCPUs (AMD EPYC), summing to 2.5 min.", "VASP, revTPSS relaxation in a fixed cell for the elastic constants, unfinished (51 atoms, 245 k-points): 5.0 h on 32 vCPUs (AMD EPYC).", "Together these used 160 vCPU-hours."]}}